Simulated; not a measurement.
{"formula": "Co4PdGa5", "space_group": "P4/mmm", "property": "relaxed structure and formation energy", "method": {"name": "r²SCAN", "program": "dft", "known_error": "On magnetic metals in our tests, it missed measured formation enthalpies by 0.08 eV per atom and volumes by 2% on average. Its competing phases and elements may have used any of our builds. Put on one zero, their energies agreed within 0.13 meV per atom in nine of ten, but about one magnetic run in fifty ended in another state."}, "notes": ["A learned potential took the relaxation's first steps, and DFT finished it. No distortion of lower symmetry was looked for, except any that an order of spins or orbitals brings, so the crystal may be unstable against one.", "The hull is built from a list of measured and predicted phases of these elements, in the same method. Most of those were relaxed by a learned potential and then loosely by DFT, which in a few left the potential's cell as it was.", "In our tests the cohesive energies of 22 transition metals missed by 0.4 eV per atom on average, and a compound carries its elements' errors in proportion.", "The states at the Fermi level are averaged over about 0.1 eV.", "A label such as Co1 counts that element's sites, in the structure's order.", "Our list of phases has no other structure of this formula, so none was compared.", "r²SCAN puts the magnetic metals Cr, Fe and Co too low in energy beside many of their compounds, so one that has been made can seem unstable, most of all where that element is among its competing phases. In our tests, the formation energies of CoSb, Co₂P, Zr₂Co, HfCo₂, FeGe, FeSi and Cr₃Si lay about 0.1 to 0.2 eV per atom above measured ones, but those of Pt's alloys with Cr or Fe (CrPt₃, FePt, FePt₃ and Fe₃Pt) lay about as far below.", "r²SCAN can give a metal moments that are too large, or that the real one lacks, and can choose the wrong order."], "structure": {"cell": {"a": 2.907, "c": 14.487}, "sites": [["Co", "2g", 0, 0, 0.2102], ["Co", "2g", 0, 0, 0.4041], ["Pd", "1a", 0, 0, 0], ["Ga", "1d", 0.5, 0.5, 0.5], ["Ga", "2h", 0.5, 0.5, 0.1162], ["Ga", "2h", 0.5, 0.5, 0.3074]], "relaxed_in": "r²SCAN", "before_relaxation": {"source": "a calculated one from the Alexandria database", "space_group": "P4/mmm", "cell": {"a": 2.822, "c": 15.774}, "sites": [["Co", "2g", 0, 0, 0.2143], ["Co", "2g", 0, 0, 0.4055], ["Pd", "1a", 0, 0, 0], ["Ga", "1d", 0.5, 0.5, 0.5], ["Ga", "2h", 0.5, 0.5, 0.1181], ["Ga", "2h", 0.5, 0.5, 0.3102]]}}, "values": {"formation_energy_eV_per_atom": -0.254, "energy_above_hull_meV_per_atom": 28, "cohesive_energy_eV_per_atom": 3.97, "band_gap_eV": 0.0, "states_at_fermi_level_per_eV_per_atom": 0.34, "unenhanced_sommerfeld_coefficient_mJ_per_K2_per_mol_of_atoms": 0.81, "density_g_per_cm3": 9.37, "volume_Å3_per_atom": 12.24, "magnetic_order": "antiferromagnetic", "kind_of_order_is_decided_in_this_method": true, "net_moment_μB_per_formula_unit": 0.0, "dimensions_of_bonding": 3, "is_polar": false, "nearest_neighbours_Å": {"Co–Ga": 2.47, "Pd–Ga": 2.66}, "neighbours": {"Co1": "8 Ga (4 at 2.47 and 4 at 2.49 Å) and 1 Co at 2.81 Å", "Co2": "8 Ga (4 at 2.48 and 4 at 2.49 Å) and 6 Co (1 at 2.78, 1 at 2.81 and 4 at 2.91 Å)", "Pd": "8 Ga at 2.66 Å and 4 Pd at 2.91 Å", "Ga1": "8 Co at 2.48 Å and 6 Ga (2 at 2.79 and 4 at 2.91 Å)", "Ga2": "4 Co at 2.47 Å, 4 Pd at 2.66 Å and 5 Ga (1 at 2.77 and 4 at 2.91 Å)", "Ga3": "8 Co at 2.49 Å and 6 Ga (1 at 2.77, 1 at 2.79 and 4 at 2.91 Å)"}, "shortest_distances_of_other_pairs_Å": {"Co–Pd": 3.05}, "lowest_mixture_of_other_formulas": [{"formula": "CoGa", "space_group": "Pm-3m", "share_of_atoms": 0.8, "formation_energy_eV_per_atom": -0.189, "structure_is_from": "the Materials Project"}, {"formula": "PdGa", "space_group": "P2_13", "share_of_atoms": 0.2, "formation_energy_eV_per_atom": -0.656, "structure_is_from": "the Materials Project"}], "energy_above_that_mixture_meV_per_atom": 28}, "notes_on_the_results": {"notes": ["The formation energy is relative to ferromagnetic fcc Co (lower in r²SCAN than its usual form), fcc Pd (ferromagnetic in r²SCAN, unlike the real metal; the moments lower that metal by about 10 meV per Pd atom) and α-Ga."]}, "run_times": {"relaxation_and_ground_state": ["The learned potential PET-OMat, first guess at the structure, which DFT may not use (10 atoms): 12 s on 4 vCPUs (AMD EPYC).", "r²SCAN single point, 15 runs (10 atoms): from 10 s (64 k-points, spin-polarised) to 38 s (392 k-points, spin-polarised, light settings) on 4 vCPUs (AMD EPYC), summing to 6.6 min.", "r²SCAN single point, 22 runs (spin-polarised): from 10 s (10 atoms, 784 k-points) to 56 s (40 atoms, 128 k-points, light settings) on 16 vCPUs (AMD EPYC), summing to 7.3 min.", "r²SCAN relaxation, 7 runs (spin-polarised): from 16 s (10 atoms, 324 k-points, 5 steps) to 73 s (20 atoms, 243 k-points, 8 steps) on 16 vCPUs (AMD EPYC), summing to 3.4 min.", "r²SCAN single point, 7 runs (20 atoms, spin-polarised, light settings): from 16 s (200 k-points) to 3.5 min (196 k-points) on 16 vCPUs (AMD EPYC), summing to 6.0 min.", "r²SCAN relaxation (20 atoms, 243 k-points, spin-polarised, 9 steps): 4.3 min on 16 vCPUs (AMD EPYC).", "r²SCAN single point with band energies (20 atoms, 392 k-points, bands at 126 k-points, spin-polarised): 35 s on 16 vCPUs (AMD EPYC).", "Together these used 6.2 vCPU-hours."]}}